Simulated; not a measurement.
{"formula": "Cs4Ge(P2Se6)2", "space_group": "Pca2_1", "property": "cell", "units": {"volume": "Å³ per atom", "a": "Å", "b": "Å", "c": "Å"}, "notes": ["A calculated cell leaves out zero-point and thermal expansion, unless its method names them.", "The starting structure is a measured one from the Crystallography Open Database, with 84 atoms in the primitive cell.", "A method without structure_from relaxed the crystal itself. Its time sums all of its runs on this crystal, with any search of magnetic orders. A method with structure_from starts from that ground state, whose runs its time leaves out, and so does one with relaxed_again_from, which then relaxes the crystal by its own method. Runs on elements and free atoms, which many crystals share, are mostly left out too. Machines differ, so like runs' times can differ severalfold. K-points are counted before symmetry."], "caution": "Some of these results are doubtful; see the notes after them.", "calculated": {"the local density approximation": [{"method": "LDA", "program": "our DFT code", "values": {"volume": 29.11, "a": 14.087, "b": 7.242, "c": 23.971}, "vCPU_hours": 5.6, "longest_run": "Our DFT code, LDA single point with band energies (84 atoms, 6 k-points, bands at 48 k-points): 8.2 min on 16 vCPUs (Intel Xeon)"}], "GGAs": [{"method": "AM05", "program": "VASP 6.6.1", "caution": "Some of these results are doubtful; see the notes after them.", "values": {"volume": 35.49, "a": 15.416, "b": 7.668, "c": 25.217}}, {"method": "BLYP", "program": "our DFT code", "caution": "Some of these results are doubtful; see the notes after them.", "values": {"volume": 41.75, "a": 16.072, "b": 8.292, "c": 26.317}, "vCPU_hours": 3.9, "longest_run": "Our DFT code, BLYP relaxation (84 atoms, 6 k-points, 12 steps): 6.2 min on 16 vCPUs (AMD EPYC)"}, {"method": "PBE", "program": "VASP 6.6.1", "caution": "Some of these results are doubtful; see the notes after them.", "values": {"volume": 36.36, "a": 15.42, "b": 7.792, "c": 25.419}}, {"method": "PBE", "program": "our DFT code", "caution": "Some of these results are doubtful; see the notes after them.", "values": {"volume": 36.37, "a": 15.415, "b": 7.792, "c": 25.432}, "vCPU_hours": 4.6, "longest_run": "Our DFT code, PBE single point with band energies (84 atoms, 6 k-points, bands at 40 k-points): 7.1 min on 16 vCPUs (AMD EPYC)"}, {"method": "PBEsol", "program": "our DFT code", "caution": "Some of these results are doubtful; see the notes after them.", "values": {"volume": 31.83, "a": 14.713, "b": 7.415, "c": 24.51}, "vCPU_hours": 5.2, "longest_run": "Our DFT code, PBEsol single point with band energies (84 atoms, 6 k-points, bands at 49 k-points): 7.6 min on 16 vCPUs (Intel Xeon)"}, {"method": "PBEsol", "program": "VASP 6.6.1", "caution": "Some of these results are doubtful; see the notes after them.", "values": {"volume": 31.88, "a": 14.739, "b": 7.409, "c": 24.521}}, {"method": "revPBE", "program": "our DFT code", "caution": "Some of these results are doubtful; see the notes after them.", "values": {"volume": 41.62, "a": 16.025, "b": 8.353, "c": 26.115}, "vCPU_hours": 3.8, "longest_run": "Our DFT code, revPBE relaxation (84 atoms, 6 k-points, 12 steps): 5.1 min on 16 vCPUs (AMD EPYC)"}, {"method": "RPBE", "program": "our DFT code", "caution": "Some of these results are doubtful; see the notes after them.", "values": {"volume": 42.35, "a": 16.067, "b": 8.446, "c": 26.213}, "vCPU_hours": 4.3, "longest_run": "Our DFT code, RPBE relaxation (84 atoms, 6 k-points, 11 steps): 5.8 min on 16 vCPUs (AMD EPYC)"}], "GGAs with dispersion forces": [{"method": "BEEF-vdW", "program": "VASP 6.6.1", "values": {"volume": 36.45, "a": 15.118, "b": 7.931, "c": 25.534}}, {"method": "optB86b-vdW", "program": "VASP 6.6.1", "values": {"volume": 31.37, "a": 14.24, "b": 7.524, "c": 24.599}}, {"method": "optB88-vdW", "program": "VASP 6.6.1", "values": {"volume": 32.02, "a": 14.371, "b": 7.555, "c": 24.777}}, {"method": "PBE+D3", "program": "our DFT code", "values": {"volume": 31.52, "a": 14.385, "b": 7.497, "c": 24.547}, "vCPU_hours": 4.5, "longest_run": "Our DFT code, PBE+D3 single point with band energies (84 atoms, 6 k-points, bands at 48 k-points): 6.5 min on 16 vCPUs (AMD EPYC)"}, {"method": "rev-vdW-DF2", "program": "VASP 6.6.1", "values": {"volume": 31.57, "a": 14.3, "b": 7.527, "c": 24.639}}, {"method": "revPBE+D3", "program": "our DFT code", "values": {"volume": 31.24, "a": 14.259, "b": 7.506, "c": 24.517}, "vCPU_hours": 4.8, "longest_run": "Our DFT code, revPBE+D3 single point with band energies (84 atoms, 6 k-points, bands at 48 k-points): 8.2 min on 16 vCPUs (Intel Xeon)"}, {"method": "rVV10", "program": "VASP 6.6.1", "values": {"volume": 31.96, "a": 14.412, "b": 7.511, "c": 24.805}}, {"method": "vdW-DF-cx", "program": "VASP 6.6.1", "values": {"volume": 31.04, "a": 14.211, "b": 7.492, "c": 24.486}}, {"method": "vdW-DF2", "program": "VASP 6.6.1", "values": {"volume": 35.7, "a": 15.021, "b": 7.776, "c": 25.675}}, {"method": "vdW-DF3-opt2", "program": "VASP 6.6.1", "values": {"volume": 31.02, "a": 14.212, "b": 7.478, "c": 24.523}}], "meta-GGAs": [{"method": "LAK", "program": "VASP 6.6.1", "values": {"volume": 34.1, "a": 14.742, "b": 7.735, "c": 25.121}}, {"method": "r²SCAN", "program": "our DFT code", "values": {"volume": 34.0, "a": 14.762, "b": 7.733, "c": 25.021}, "vCPU_hours": 4.4, "longest_run": "Our DFT code, r²SCAN single point with band energies (84 atoms, 6 k-points, bands at 48 k-points): 8.2 min on 16 vCPUs (Intel Xeon)"}, {"method": "r²SCAN", "program": "VASP 6.6.1", "values": {"volume": 33.97, "a": 14.726, "b": 7.75, "c": 25.006}}, {"method": "r²SCAN+D3", "program": "our DFT code", "values": {"volume": 32.05, "a": 14.34, "b": 7.61, "c": 24.67}, "vCPU_hours": 4.2, "longest_run": "Our DFT code, r²SCAN+D3 single point with band energies (84 atoms, 6 k-points, bands at 48 k-points): 4.9 min on 16 vCPUs (AMD EPYC)"}, {"method": "r²SCAN+D4", "program": "our DFT code", "values": {"volume": 32.63, "a": 14.463, "b": 7.648, "c": 24.776}, "vCPU_hours": 5.6, "longest_run": "Our DFT code, r²SCAN+D4 single point with band energies (84 atoms, 6 k-points, bands at 48 k-points): 8.0 min on 16 vCPUs (Intel Xeon)"}, {"method": "r²SCAN+rVV10", "program": "our DFT code", "values": {"volume": 31.7, "a": 14.257, "b": 7.589, "c": 24.61}, "vCPU_hours": 3.5, "longest_run": "Our DFT code, r²SCAN+rVV10 single point with band energies (84 atoms, 6 k-points, bands at 48 k-points): 5.4 min on 16 vCPUs (AMD EPYC)"}, {"method": "r²SCAN-L", "program": "VASP 6.6.1", "values": {"volume": 33.52, "a": 14.639, "b": 7.702, "c": 24.968}}], "hybrid functionals": [{"method": "B3LYP", "program": "our DFT code", "caution": "Some of these results are doubtful; see the notes after them.", "values": {"volume": 39.85, "a": 15.778, "b": 8.192, "c": 25.9}, "vCPU_hours": 12, "longest_run": "Our DFT code, B3LYP relaxation (84 atoms, 2 k-points, 10 steps): 5.9 min on 32 vCPUs (AMD EPYC)"}, {"method": "HSE06", "program": "our DFT code", "caution": "Some of these results are doubtful; see the notes after them.", "values": {"volume": 35.97, "a": 15.272, "b": 7.841, "c": 25.235}, "vCPU_hours": 11, "longest_run": "Our DFT code, r²SCAN single point with band energies (84 atoms, 6 k-points, bands at 40 k-points): 13 min on 16 vCPUs (Intel Xeon)"}, {"method": "HSE06+D3", "program": "our DFT code", "values": {"volume": 30.4, "a": 14.113, "b": 7.472, "c": 24.218}, "vCPU_hours": 11, "longest_run": "Our DFT code, r²SCAN+rVV10 single point with band energies (84 atoms, 6 k-points, bands at 48 k-points): 7.0 min on 16 vCPUs (AMD EPYC)"}, {"method": "HSEsol", "program": "our DFT code", "values": {"volume": 32.86, "a": 14.794, "b": 7.57, "c": 24.644}, "vCPU_hours": 91, "longest_run": "Our DFT code, HSEsol relaxation (84 atoms, 2 k-points, 12 steps): 1.9 h on 32 vCPUs (AMD EPYC)"}, {"method": "PBE0", "program": "our DFT code", "caution": "Some of these results are doubtful; see the notes after them.", "values": {"volume": 35.86, "a": 15.243, "b": 7.835, "c": 25.221}, "vCPU_hours": 14, "longest_run": "Our DFT code, PBE0 relaxation (84 atoms, 2 k-points, 9 steps): 10 min on 32 vCPUs (AMD EPYC)"}, {"method": "r²SCAN0", "program": "our DFT code", "values": {"volume": 34.16, "a": 14.82, "b": 7.767, "c": 24.93}, "vCPU_hours": 15, "longest_run": "Our DFT code, r²SCAN0 single point with band energies (84 atoms, 4 k-points, bands at 1 k-point): 12 min on 32 vCPUs (AMD EPYC)"}, {"method": "r²SCANh", "program": "our DFT code", "values": {"volume": 34.22, "a": 14.826, "b": 7.763, "c": 24.975}, "vCPU_hours": 10, "longest_run": "Our DFT code, r²SCAN single point with band energies (84 atoms, 6 k-points, bands at 48 k-points): 7.3 min on 16 vCPUs (Intel Xeon)"}]}, "without_a_value": [{"methods": ["SCAN in VASP", "MS2 in VASP"], "why": "It gave no result. VASP ran short of memory."}, {"methods": ["HSE06 in VASP"], "why": "Our set-up doesn't run it: That cell is over our size limit for HSE06, which counts the cell's volume and its electrons."}, {"methods": ["r²SCAN in ABINIT"], "why": "It gave no result. The electrons did not reach self-consistency."}, {"methods": ["revTPSS in VASP"], "why": "It gave no result. It was stopped before it finished."}, {"methods": ["OFR2 in VASP"], "why": "Our set-up doesn't run it."}], "notes_on_the_results": {"notes_on_several_methods": [{"methods": ["AM05", "BLYP", "PBE", "PBEsol", "revPBE", "RPBE", "B3LYP", "HSE06", "PBE0"], "note": "Its relaxation moved far from the starting structure, so its bonding may differ from the real crystal's."}]}}